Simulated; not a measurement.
{"formula": "Ta3Cr8In", "space_group": "P3m1", "property": "relaxed structure and formation energy", "method": {"name": "r²SCAN", "program": "dft", "known_error": "On alloys and other crystals with few anions or none in our tests, it missed measured formation enthalpies by 0.05 eV per atom and volumes by 1.5% on average. Its competing phases and elements may have used any of our builds. Put on one zero, their energies agreed within 0.13 meV per atom in nine of ten, but about one magnetic run in fifty ended in another state."}, "notes": ["A learned potential took the relaxation's first steps, and DFT finished it. No distortion of lower symmetry was looked for, except any that an order of spins or orbitals brings, so the crystal may be unstable against one.", "The values with spin–orbit coupling rest on a further run, with no atom moved. All the others leave it out.", "The hull is built from a list of measured and predicted phases of these elements, in the same method. Most of those were relaxed by a learned potential and then loosely by DFT, which in a few left the potential's cell as it was.", "In our tests the cohesive energies of 22 transition metals missed by 0.4 eV per atom on average, and a compound carries its elements' errors in proportion.", "The states at the Fermi level are averaged over about 0.1 eV.", "A label such as Ta1 counts that element's sites, in the structure's order.", "Our list of phases has no other structure of this formula, so none was compared.", "r²SCAN puts the magnetic metals Cr, Fe and Co too low in energy beside many of their compounds, so one that has been made can seem unstable, most of all where that element is among its competing phases. In our tests, the formation energies of CoSb, Co₂P, Zr₂Co, HfCo₂, FeGe, FeSi and Cr₃Si lay about 0.1 to 0.2 eV per atom above measured ones, but those of Pt's alloys with Cr or Fe (CrPt₃, FePt, FePt₃ and Fe₃Pt) lay about as far below."], "values": {"formation_energy_eV_per_atom": 0.16, "energy_above_hull_meV_per_atom": 163, "cohesive_energy_eV_per_atom": 4.35, "band_gap_eV": 0.0, "states_at_fermi_level_per_eV_per_atom": 0.55, "unenhanced_sommerfeld_coefficient_mJ_per_K2_per_mol_of_atoms": 1.29, "density_g_per_cm3": 10.8, "volume_Å3_per_atom": 13.75, "magnetic_order": "none", "formation_energy_with_spin_orbit_eV_per_atom": 0.157, "band_gap_with_spin_orbit_eV": 0.0, "states_at_fermi_level_with_spin_orbit_per_eV_per_atom": 0.56, "dimensions_of_bonding": 3, "is_polar": true, "nearest_neighbours_Å": {"Cr–Cr": 2.39, "Ta–Cr": 2.82, "Cr–In": 2.86}, "neighbours": {"Ta1": "12 Cr (3 at 2.86, 6 at 2.87 and 3 at 2.89 Å), 3 In at 2.99 Å and 1 Ta at 3.01 Å", "Ta2": "12 Cr (3 at 2.84 and 9 at 2.86 Å) and 4 Ta (3 at 2.97 and 1 at 3.01 Å)", "Ta3": "12 Cr (3 at 2.82, 3 at 2.85 and 6 at 2.87 Å), 3 Ta at 2.97 Å and 1 In at 3.03 Å", "Cr1": "6 Cr (3 at 2.44 and 3 at 2.46 Å) and 6 Ta (3 at 2.85 and 3 at 2.86 Å) [icosahedron]", "Cr2": "6 Cr (3 at 2.47 and 3 at 2.49 Å), 3 Ta at 2.86 Å and 3 In at 2.86 Å [icosahedron]", "Cr3": "6 Cr at 2.39 to 2.48 Å, 5 Ta (1 at 2.82, 2 at 2.86 and 2 at 2.87 Å) and 1 In at 2.89 Å [icosahedron]", "Cr4": "6 Cr at 2.40 to 2.49 Å, 4 Ta (1 at 2.84, 2 at 2.87 and 1 at 2.89 Å) and 2 In at 2.87 Å [icosahedron]", "In": "12 Cr (3 at 2.86, 6 at 2.87 and 3 at 2.89 Å) and 4 Ta (3 at 2.99 and 1 at 3.03 Å)"}, "lowest_mixture_of_other_formulas": [{"formula": "Cr", "share_of_atoms": 0.667}, {"formula": "Ta", "space_group": "P-42_1m", "share_of_atoms": 0.25, "formation_energy_eV_per_atom": -0.01, "lies_below_the_elements_reference": true, "structure_is_from": "the Materials Project"}, {"formula": "In", "share_of_atoms": 0.083}], "energy_above_that_mixture_meV_per_atom": 163}, "structure": {"cell": {"a": 4.874, "c": 8.023}, "sites": [["Ta", "1a", 0, 0, 0], ["Ta", "1a", 0, 0, 0.3756], ["Ta", "1b", "1/3", "2/3", 0.4955], ["Cr", "1c", "2/3", "1/3", 0.4378], ["Cr", "1c", "2/3", "1/3", 0.9391], ["Cr", "3d", 0.4969, 0.5031, 0.1893], ["Cr", "3d", 0.8358, 0.1642, 0.6842], ["In", "1b", "1/3", "2/3", 0.8728]], "relaxed_in": "r²SCAN", "before_relaxation": {"source": "a guess, made by putting other elements into a known structure and scaling its cell", "space_group": "P3m1", "cell": {"a": 4.958, "c": 8.146}, "sites": [["Ta", "1a", 0, 0, 0], ["Ta", "1a", 0, 0, 0.3804], ["Ta", "1b", "1/3", "2/3", 0.5046], ["Cr", "1c", "2/3", "1/3", 0.4422], ["Cr", "1c", "2/3", "1/3", 0.9415], ["Cr", "3d", 0.4961, 0.5039, 0.19], ["Cr", "3d", 0.8359, 0.1641, 0.6929], ["In", "1b", "1/3", "2/3", 0.8779]]}}, "notes_on_the_results": {"notes": ["The formation energy is relative to bcc Ta, antiferromagnetic bcc Cr and tetragonal In.", "No lower state came from starting with parallel or opposed spins."]}, "run_times": {"relaxation_and_ground_state": ["The learned potential PET-OMat, first guess at the structure, which DFT may not use (12 atoms): 11 s on 4 vCPUs (AMD EPYC).", "r²SCAN single point, 17 runs (12 atoms): from 17 s (243 k-points, light settings) to 55 s (243 k-points, spin-polarised, light settings) on 4 vCPUs (AMD EPYC), summing to 10 min.", "r²SCAN single point, 10 runs (spin-polarised, light settings): from 15 s (12 atoms, 240 k-points) to 77 s (24 atoms, 144 k-points) on 16 vCPUs (AMD EPYC), summing to 7.7 min.", "r²SCAN relaxation, 6 runs (12 atoms): from 13 s (288 k-points, 5 steps) to 2.4 min (243 k-points, spin-polarised, 11 steps) on 16 vCPUs (AMD EPYC), summing to 6.8 min.", "r²SCAN single point (12 atoms, 240 k-points, spin-polarised, light settings): 3.1 min on 16 vCPUs (AMD EPYC).", "r²SCAN single point, 2 runs (12 atoms, 240 k-points, spin-polarised, light settings): 6.4 to 7.4 min each on 4 vCPUs (AMD EPYC).", "r²SCAN single point with band energies (12 atoms, 320 k-points, bands at 161 k-points): 15 s on 16 vCPUs (AMD EPYC).", "r²SCAN single point with density of states (12 atoms, 144 k-points, 1,152-point k-mesh for the density of states): 11 s on 16 vCPUs (AMD EPYC).", "r²SCAN+SOC single point with density of states (12 atoms, 144 k-points, 1,152-point k-mesh for the density of states): 39 s on 16 vCPUs (AMD EPYC).", "Together these used 6.6 vCPU-hours."]}}